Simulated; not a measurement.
{"formula": "ScRhCuSi2", "space_group": "I-4m2", "property": "electric field gradients and quadrupole couplings", "method": {"name": "r²SCAN", "program": "dft", "known_error": "In our tests on 74 crystals, 83 quadrupole couplings of various elements lay typically 10% from the measured ones, and within 25% four times in five, though small ones can be far off."}, "notes": ["The gradients are for atoms at rest. Vzz is the tensor's principal value of largest size. A coupling is the size of eQVzz/h, for the isotope's tabulated quadrupole moment Q (Stone, IAEA, INDC(NDS)-0833, 2021)."], "caution": "Some of these results are doubtful; see the notes after them.", "structure": {"cell": {"a": 3.864, "c": 10.012}, "sites": [["Sc", "2a", 0, 0, 0], ["Rh", "2c", 0, 0.5, 0.25], ["Cu", "2d", 0, 0.5, 0.75], ["Si", "4e", 0, 0, 0.3858]], "relaxed_in": "r²SCAN", "starting_structure": "a calculated one from the Open Quantum Materials Database"}, "values": {"sites": {"Sc": {"Vzz_1e21_V_per_m2": 0.56, "asymmetry": 0.0, "isotope": "45Sc", "quadrupole_coupling_size_MHz": 2.99, "highest_NQR_line_MHz": 0.64}, "Rh": {"Vzz_1e21_V_per_m2": -2.29, "asymmetry": 0.0}, "Cu": {"Vzz_1e21_V_per_m2": 2.35, "asymmetry": 0.0, "Vzz_axis": "along c", "isotope": "63Cu", "quadrupole_coupling_size_MHz": 12.5, "highest_NQR_line_MHz": 6.25}, "Si": {"Vzz_1e21_V_per_m2": -0.9, "asymmetry": 0.86}}}, "ground_state": {"method": "r²SCAN", "program": "dft", "energy_above_hull_meV_per_atom": 46, "magnetic_order": "none"}, "notes_on_the_results": {"notes": ["By Löwdin's projections, Cu's d orbitals hold 9.68 electrons, and dxy + dx²−y² − (dxz + dyz)/2 − dz² is +0.01, with z along the axis of Vzz. These counts move charge from anions to cations, so they compare only between sites with like neighbours, and to about 0.03 electron. A positive imbalance makes Vzz more positive, but uneven p orbitals, which aren't counted, often outweigh it.", "At Sc, Rh and Si, a coarser mesh of k-points may change the gradient by up to a quarter, or by 0.04 × 10²¹ V/m² where it is small.", "Where the asymmetry is near 1, Vzz's sign and axis say little."]}, "run_times": {"this_property": ["r²SCAN single point with electric field gradients, 2 runs (5 atoms): 25 s (3,087 k-points) and 41 s (5,400 k-points) on 4 vCPUs (AMD EPYC).", "r²SCAN single point (5 atoms, 1,200 k-points): 18 s on 4 vCPUs (AMD EPYC).", "Together these used 5.6 vCPU-minutes."]}}